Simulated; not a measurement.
{"formula": "Ni2RhGe", "space_group": "Fmmm", "property": "electric field gradients and quadrupole couplings", "method": {"name": "r²SCAN", "program": "our DFT code", "known_error": "In our tests on 74 crystals, none a known magnet or with a U, 83 quadrupole couplings lay typically 10% from the measured ones, but small ones can be far off, and in four salts with nearly degenerate d orbitals Fe's Mössbauer splittings were mostly 1.6 to 3 times too large."}, "notes": ["The gradients are for atoms at rest. Vzz is the tensor's principal value of largest size. A coupling is the size of eQVzz/h, for the isotope's tabulated quadrupole moment Q (Stone, IAEA, INDC(NDS)-0833, 2021). A site's number counts its element's sites in the structure's order.", "The gradients are those of the magnetic state, whose order, uneven filling of the orbitals or slight distortion can give a site a gradient or an asymmetry that the structure's symmetry forbids. Where it makes a site's atoms differ, the largest is given. An NQR line leaves out the hyperfine field of that order, which would split it.", "The remaining notes are on the crystal's structure and ground state.", "r²SCAN can give a metal moments that are too large, or that the real one lacks, and can choose the wrong order."], "caution": "Some of these results are doubtful; see the notes after them.", "structure": {"cell": {"a": 6.95, "b": 7.35, "c": 7.603}, "sites": [["Ni", "8f", 0.25, 0.25, 0.25], ["Ni", "8i", 0, 0, 0.2269], ["Rh", "8g", 0.2858, 0, 0], ["Ge", "8h", 0, 0.2294, 0]], "relaxed_in": "r²SCAN", "starting_structure": "a calculated one from the Alexandria database"}, "values": {"sites": {"Ni1": {"Vzz_1e21_V_per_m2": -2.0, "asymmetry": 0.74, "isotope": "61Ni", "quadrupole_coupling_size_MHz": 7.82, "highest_NQR_line_MHz": 4.25}, "Ni2": {"Vzz_1e21_V_per_m2": -2.52, "asymmetry": 0.79, "isotope": "61Ni", "quadrupole_coupling_size_MHz": 9.88, "highest_NQR_line_MHz": 5.43}, "Rh": {"Vzz_1e21_V_per_m2": -5.49, "asymmetry": 0.23}, "Ge": {"Vzz_1e21_V_per_m2": -3.51, "asymmetry": 0.87, "Vzz_axis": "along b", "isotope": "73Ge", "quadrupole_coupling_size_MHz": 16.7, "highest_NQR_line_MHz": 2.6}}}, "ground_state": {"method": "r²SCAN", "program": "our DFT code", "energy_above_hull_meV_per_atom": 57, "magnetic_order": "ferromagnetic"}, "notes_on_the_results": {"notes": ["By Löwdin's projections, Ge's p orbital along the axis of Vzz holds 1.00 electrons, and the two across it 0.99 each on average. These counts move charge from anions to cations, so they compare only between sites with like neighbours, and to about 0.03 electron. In our tests an imbalance of under 0.2 electron followed the gradient poorly.", "The gradient at Ni1 and Ni2 is less sure than the known error says. In our repeats of gradients over 0.3 × 10²¹ V/m² that passed our other checks, our DFT code's and VASP's sizes differed by over a quarter at 17 of 48 sites of Ni and 12 of 44 of Ir, against 4% of all others.", "At Ni1, Ni2 and Rh, a coarser mesh of k-points may change the gradient by up to a quarter, or by 0.04 × 10²¹ V/m² where it is small.", "Where the asymmetry is near 1, Vzz's sign and axis say little."]}, "run_times": {"this_property": ["Our DFT code, r²SCAN single point with electric field gradients, 2 runs (8 atoms, spin-polarised): 92 s (2,025 k-points) and 2.0 min (16×16×16 k-mesh) on 16 vCPUs (AMD EPYC).", "Our DFT code, r²SCAN single point (8 atoms, 10×10×10 k-mesh, spin-polarised): 48 s on 16 vCPUs (AMD EPYC).", "Together these used 69 vCPU-minutes."]}}